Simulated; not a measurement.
{"formula": "AgIn3As2Te2", "space_group": "P-4m2", "property": "electric field gradients and quadrupole couplings", "method": {"name": "r²SCAN+rVV10", "program": "dft", "known_error": "In our tests on 74 crystals, 83 quadrupole couplings of various elements lay typically 10% from the measured ones, and within 25% four times in five, though small ones can be far off."}, "notes": ["The gradients are for atoms at rest. Vzz is the tensor's principal value of largest size. A coupling is the size of eQVzz/h, for the isotope's tabulated quadrupole moment Q (Stone, IAEA, INDC(NDS)-0833, 2021). A site's number counts its element's sites in the structure's order.", "Spin–orbit coupling is left out, which can move the gradients at and beside In and Te. In our tests it moved some heavy elements' by next to nothing, and Bi's in Bi₂Se₃ by over half.", "The remaining notes are on the crystal's structure and ground state.", "r²SCAN+rVV10 puts Cu's and Ag's filled d levels too high, so such a compound's gap is typically 0.6 to 1.1 eV too narrow, and can close."], "caution": "Some of these results are doubtful; see the notes after them.", "values": {"sites": {"Ag": {"Vzz_1e21_V_per_m2": -3.48, "asymmetry": 0.0}, "In1": {"Vzz_1e21_V_per_m2": 1.69, "asymmetry": 0.0, "isotope": "115In", "quadrupole_coupling_size_MHz": 31.6, "highest_NQR_line_MHz": 5.27}, "In2": {"Vzz_1e21_V_per_m2": -3.1, "asymmetry": 0.91, "isotope": "115In", "quadrupole_coupling_size_MHz": 57.9, "highest_NQR_line_MHz": 8.97}, "As": {"Vzz_1e21_V_per_m2": -1.51, "asymmetry": 0.82, "Vzz_axis": "along c", "isotope": "75As", "quadrupole_coupling_size_MHz": 11.3, "highest_NQR_line_MHz": 6.27}, "Te": {"Vzz_1e21_V_per_m2": -29.9, "asymmetry": 0.32}}}, "structure": {"cell": {"a": 4.389, "c": 12.742}, "sites": [["Ag", "1a", 0, 0, 0], ["In", "1d", 0, 0, 0.5], ["In", "2f", 0.5, 0.5, 0.2669], ["As", "2g", 0, 0.5, 0.3833], ["Te", "2g", 0, 0.5, 0.8693]], "relaxed_in": "r²SCAN+rVV10", "starting_structure": "a calculated one, made by putting other elements into a structure from the Materials Project or the Crystallography Open Database and relaxing it with the learned potential PET-OMat"}, "ground_state": {"method": "r²SCAN+rVV10", "program": "dft", "energy_above_hull_meV_per_atom": 10, "magnetic_order": "none"}, "notes_on_the_results": {"notes": ["By Löwdin's projections, As's p orbital along the axis of Vzz holds 1.26 electrons, and the two across it 1.24 each on average. These counts move charge from anions to cations, so they compare only between sites with like neighbours, and to about 0.03 electron. In our tests an imbalance of under 0.2 electron followed the gradient poorly.", "At Ag, In1, In2 and Te, a coarser mesh of k-points may change the gradient by up to a quarter, or by 0.04 × 10²¹ V/m² where it is small.", "Where the asymmetry is near 1, Vzz's sign and axis say little."]}, "run_times": {"this_property": ["r²SCAN+rVV10 single point with electric field gradients, 2 runs (8 atoms): 11 s (768 k-points) and 22 s (1,600 k-points) on 16 vCPUs (AMD EPYC).", "r²SCAN+rVV10 single point (8 atoms, 384 k-points): 32 s on 4 vCPUs (AMD EPYC).", "Together these used 11 vCPU-minutes."]}}